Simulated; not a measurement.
{"material": "amorphous Hf₈₇Si₁₃ oxide", "family": "amorphous high-κ oxides", "design": {"base": "Hf", "second": "Si", "second_percent": 13, "third": null, "third_percent": 0, "fourth": null, "fourth_percent": 0, "nitrogen": 0}, "nominal_atomic_percent": {"Hf": 29.0, "O": 66.67, "Si": 4.33}, "method": "One cell of this glass, which learned potentials quenched from the melt and DFT then relaxed. One cell's values scatter about the glass's. Springs kept the hot anions from pairing. So fast a quench leaves more disorder than a real glass has, and the composition may really crystallise or unmix. VASP then calculated the cells in r²SCAN+rVV10 at one k-point, without spin. A cell counts as relaxed if no force is over 0.15 eV/Å. A learned potential proposes how the ions follow a strain or a field, and directions in which it slides are pinned. That can leave one cell's modulus a fifth too high. The moduli are Voigt's averages, an upper bound. Neighbours are counted within 1.32 times the cation's usual distance to its three nearest anions, and their means are over the cations. The mean bond length averages each kind of bond's median. The formation energy is from the elements' crystals and molecules, whose runs had their own cutoff and k-meshes, with no correction. The electrons' responses are plain r²SCAN's. The spectrum is of independent electrons on a finer mesh, with the empty bands raised by HSE06's shift. Tauc's line is fitted where α is 30,000 to 200,000 per cm, and no gap is given where it ends well below the cells' lowest transitions. The index is at 633 nm, from ε∞ in a finite field, with that spectrum's dispersion.", "check_against_measurements": {"summary": "Against measurements on dense films and bulk glasses of oxides and oxynitrides, this method's mean error, and its root-mean-square error in a change, were: density 1% low and 5% (45 cases); Young's modulus 18% low and 21% (29 cases); index 1% high and 3% (34 cases); dielectric constant κ 3% low and 37% (76 cases); Tauc gap 13% low and 23% (31 cases, and 1 with no value). Over amorphous materials of all sorts, they were 1% high and 2% for 50 bond lengths, and 1% high and 13% for 53 coordination numbers. No formation energy or thermal conductivity was compared.", "properties": {"density": {"bar": "met", "least_change_taken_as_resolved": "12%"}, "Young's modulus": {"bar": "missed, with an error in a change of 21% (23% among films), against a bar of 11% and 64% for predicting no change", "least_change_taken_as_resolved": "26%"}, "refractive index": {"bar": "missed, with an error in a change of 4.1% among films, against a bar of 3.5% and 19% for predicting no change", "least_change_taken_as_resolved": "7%"}, "dielectric constant κ": {"bar": "missed, with an error in a change of 37% (45% among films), against a bar of 15% and 90% for predicting no change", "least_change_taken_as_resolved": "57%"}, "Tauc gap": {"bar": "missed, with an error in a change of 23%, against a bar of 9% and 39% for predicting no change", "least_change_taken_as_resolved": "26%"}, "mean bond length": {"bar": "missed, with an error in a change of 2.7% among films, against a bar of 2% and 22% for predicting no change", "least_change_taken_as_resolved": "4%"}, "mean coordination number": {"bar": "missed, with an error in a change of 13% (15% among films), against a bar of 10% and 69% for predicting no change", "least_change_taken_as_resolved": "17%"}}}, "atoms_in_the_cell": {"Hf": 29, "O": 66, "Si": 4}, "density_g_per_cm3": 8.552, "youngs_modulus_gpa": 131.264, "mean_coordination": 6.0, "mean_bond_length_angstrom": 2.066, "formation_energy_ev_per_atom": -3.62, "static_dielectric_constant": 15.504, "refractive_index": 2.021, "tauc_gap_ev": 5.655, "bulk_modulus_gpa": 111.674, "shear_modulus_gpa": 50.328, "electronic_dielectric_constant": 3.973, "hse06_gap_between_levels_at_gamma_ev": 5.524, "failures": [], "structure_from_the_learned_potential": {"cubic_cell_side_angstrom": 10.773, "positions_angstrom": {"Hf": [[9.051, 9.35, 10.609], [6.909, 3.785, 9.808], [6.73, 0.667, 0.594], [3.892, 4.913, 0.964], [5.225, 6.48, 3.663], [8.009, 3.982, 2.174], [3.825, 2.393, 9.141], [4.725, 4.93, 6.933], [1.309, 2.94, 6.802], [9.539, 9.131, 3.138], [10.003, 2.073, 9.067], [9.577, 0.884, 5.622], [8.503, 4.111, 6.772], [0.006, 5.667, 4.517], [6.054, 10.677, 8.277], [9.854, 1.152, 1.43], [9.739, 6.227, 0.311], [0.544, 3.726, 1.674], [6.989, 7.264, 8.502], [3.095, 4.044, 4.115], [1.737, 5.229, 9.27], [2.22, 10.346, 0.389], [0.001, 7.27, 7.494], [3.747, 0.966, 5.782], [4.654, 10.155, 3.047], [2.178, 7.996, 4.429], [3.613, 7.921, 9.016], [6.251, 2.456, 5.014], [1.426, 0.469, 3.677]], "O": [[5.763, 1.51, 9.704], [9.617, 8.007, 1.385], [10.015, 5.241, 2.347], [1.025, 1.631, 2.079], [10.037, 0.376, 3.579], [6.687, 3.025, 3.252], [8.374, 10.377, 1.72], [7.208, 5.914, 2.787], [5.901, 9.009, 1.801], [8.224, 2.89, 8.514], [3.946, 5.773, 5.166], [3.262, 6.265, 10.252], [10.578, 6.181, 9.196], [2.913, 10.122, 4.934], [4.614, 4.704, 2.974], [4.726, 6.752, 1.609], [2.955, 3.762, 10.261], [1.194, 4.058, 5.019], [5.645, 7.629, 10.062], [8.154, 2.234, 5.495], [4.44, 9.691, 8.318], [0.815, 1.188, 5.545], [0.723, 9.106, 3.622], [4.325, 3.158, 5.548], [2.843, 1.909, 4.166], [8.793, 7.819, 7.11], [5.26, 3.809, 8.575], [10.053, 2.574, 6.882], [6.74, 6.903, 5.01], [0.818, 5.242, 0.377], [5.606, 4.179, 0.481], [8.286, 4.869, 0.246], [8.558, 9.645, 4.994], [6.539, 4.205, 6.129], [8.343, 7.501, 9.992], [7.68, 2.433, 0.739], [4.157, 8.18, 3.811], [5.222, 0.759, 1.744], [0.704, 9.217, 6.925], [2.024, 6.97, 8.123], [10.101, 5.413, 6.611], [3.015, 1.098, 10.39], [0.92, 7.063, 5.665], [10.505, 2.688, 0.142], [1.704, 6.323, 3.457], [2.011, 9.409, 9.303], [10.309, 8.972, 9.089], [0.516, 0.675, 8.476], [5.003, 6.751, 7.796], [2.814, 4.349, 7.525], [0.2, 10.232, 0.821], [8.688, 4.883, 4.656], [5.526, 1.214, 6.882], [2.454, 3.933, 2.185], [2.791, 10.3, 2.346], [7.51, 5.356, 8.314], [9.587, 2.826, 2.615], [7.091, 9.939, 9.957], [9.12, 0.65, 10.255], [3.727, 8.857, 0.251], [9.276, 7.266, 4.065], [6.742, 9.033, 7.178], [5.362, 0.594, 4.481], [8.727, 10.67, 7.219], [0.708, 3.501, 8.642], [2.831, 1.694, 7.454]], "Si": [[7.97, 6.282, 4.186], [8.242, 9.245, 6.554], [5.09, 8.08, 0.756], [0.727, 9.867, 8.387]]}}, "structure_relaxed_by_dft": {"cubic_cell_side_angstrom": 10.72, "positions_angstrom": {"Hf": [[8.996, 9.287, 10.557], [6.868, 3.715, 9.751], [6.623, 0.598, 0.697], [3.9, 4.896, 0.951], [5.217, 6.441, 3.654], [7.966, 3.952, 2.181], [3.834, 2.327, 9.147], [4.682, 4.904, 6.893], [1.31, 2.975, 6.765], [9.517, 9.093, 3.101], [9.951, 2.067, 9.016], [9.566, 0.857, 5.631], [8.462, 4.082, 6.727], [0.047, 5.653, 4.445], [6.107, 10.646, 8.241], [9.742, 1.173, 1.426], [9.681, 6.174, 0.309], [0.554, 3.696, 1.659], [6.95, 7.209, 8.434], [3.121, 3.955, 4.056], [1.738, 5.22, 9.224], [2.147, 10.267, 0.404], [10.713, 7.214, 7.434], [3.731, 0.947, 5.813], [4.582, 10.149, 3.087], [2.201, 7.969, 4.404], [3.595, 7.919, 8.948], [6.229, 2.423, 5.024], [1.405, 0.47, 3.649]], "O": [[5.757, 1.509, 9.712], [9.551, 7.938, 1.383], [9.955, 5.231, 2.317], [1.015, 1.611, 2.04], [9.975, 0.399, 3.586], [6.647, 2.993, 3.254], [8.299, 10.319, 1.726], [7.19, 5.898, 2.763], [5.835, 9.11, 1.71], [8.16, 2.826, 8.451], [3.914, 5.73, 5.113], [3.279, 6.244, 10.181], [10.516, 6.139, 9.138], [2.925, 10.052, 4.902], [4.622, 4.677, 2.942], [4.764, 6.742, 1.599], [2.97, 3.748, 10.194], [1.217, 4.026, 4.912], [5.611, 7.635, 9.984], [8.128, 2.181, 5.482], [4.441, 9.709, 8.275], [0.862, 1.209, 5.523], [0.718, 9.084, 3.65], [4.288, 3.115, 5.555], [2.904, 1.837, 4.095], [8.723, 7.767, 7.081], [5.214, 3.796, 8.537], [10.011, 2.584, 6.836], [6.729, 6.859, 5.012], [0.834, 5.228, 0.383], [5.612, 4.111, 0.511], [8.247, 4.783, 0.234], [8.53, 9.598, 4.973], [6.501, 4.189, 6.084], [8.283, 7.441, 9.94], [7.704, 2.305, 0.82], [4.184, 8.15, 3.769], [5.106, 0.857, 1.825], [0.611, 9.198, 6.818], [1.994, 6.985, 8.091], [10.068, 5.382, 6.556], [2.98, 1.076, 10.391], [0.986, 6.993, 5.639], [10.432, 2.692, 0.141], [1.668, 6.369, 3.349], [1.995, 9.412, 9.21], [10.261, 8.921, 9.032], [0.491, 0.691, 8.331], [4.964, 6.728, 7.736], [2.75, 4.412, 7.432], [0.144, 10.133, 0.911], [8.662, 4.837, 4.611], [5.501, 1.268, 6.914], [2.47, 3.901, 2.143], [2.736, 10.19, 2.337], [7.476, 5.299, 8.261], [9.569, 2.834, 2.645], [7.06, 9.9, 9.93], [9.146, 0.611, 10.172], [3.652, 8.799, 0.237], [9.259, 7.24, 4.056], [6.654, 8.958, 7.118], [5.366, 0.556, 4.547], [8.564, 10.625, 7.214], [0.71, 3.495, 8.614], [2.823, 1.73, 7.458]], "Si": [[7.958, 6.252, 4.167], [8.156, 9.185, 6.509], [5.051, 8.077, 0.729], [0.701, 9.828, 8.294]]}}, "run_times": ["melt and quench on the learned potential PET-MAD-S 1.6 (with VASP's single points, to correct its pressure), 6 runs (99 to 102 atoms): 3,299 to 7,846 s each on 4 vCPUs (AMD EPYC, Intel Xeon).", "r²SCAN+rVV10 relaxation in VASP, 6 runs (99 to 102 atoms): 262 to 2,889 s each on 16 vCPUs (AMD EPYC, Intel Xeon).", "r²SCAN response to a field in VASP, 4 runs (99 to 102 atoms): 1,080 to 2,106 s each on 16 vCPUs (AMD EPYC, Intel Xeon).", "r²SCAN+rVV10 force constants in VASP, 4 runs (99 to 102 atoms): 465 to 828 s each on 16 vCPUs (AMD EPYC, Intel Xeon).", "r²SCAN+rVV10 elastic constants in VASP, 6 runs (99 to 102 atoms): 821 to 1,371 s each on 16 vCPUs (AMD EPYC, Intel Xeon).", "HSE06 levels in VASP, 4 runs (99 to 102 atoms): 120 to 216 s each on 16 vCPUs (AMD EPYC, Intel Xeon).", "r²SCAN optical spectrum in VASP, 4 runs (99 to 102 atoms): 606 to 783 s each on 16 vCPUs (AMD EPYC, Intel Xeon)."]}